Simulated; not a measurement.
{"formula": "YCu3O4", "space_group": "Pm-3n", "property": "orbital make-up of the electronic states", "method": {"name": "r²SCAN+U (U = 3 eV on Cu), with Löwdin's projections of the states", "program": "our DFT code", "known_error": "In our tests on eleven compounds of Cr to Ni, VASP's U, which acts on other orbitals than our DFT code's, gave the d states 1 to 9 points more of the valence edge, in one made the lowest empty state another band's, and moved the d states' centre up by up to 0.4 eV and the anion's p down by up to 0.6 in the five where those were compared, while another choice of orbitals often changes a share by 10 to 60% of itself."}, "notes": ["Our DFT code projects the states on free atoms' orbitals, made orthogonal by Löwdin's method, and our own script averages over energy, so counts and shares are approximate.", "A shell's centre is the mean energy of the middle 80% of its filled states, over all its element's atoms, and its marks are the means around their 10% and 90% points. Its count includes its share of the bonds, so a formally empty shell has one too.", "What a shell has below the lowest energy that is counted, as in the 2s bands of N, O and F, is left out, so its count can be short.", "Energies are from the Fermi level, and states are counted down to −12 eV. A shell may have gaps between its marks, so its centre is a mean and needn't be a level. Weight in a distant band can pull a mark far out, and the centre too.", "The U lowers the filled states of the shell that it acts on and raises the empty ones, so these figures depend on its size.", "Densities of states are of both spins, and are converged to about 5%, except beside narrow peaks and in dips. Those at the Fermi level are averaged over about 0.1 eV, so beside a steep edge they take in its tail.", "The rest of the states lies in shells that aren't named, such as most elements' outer s, or in no orbital, as between the atoms. Most metals' empty p shells aren't projected on, so their neighbours' counts and shares take in part of that weight.", "The d shell of Y is wide enough to take in part of the neighbours' states, so its weight in the filled states and at the Fermi level can be too high.", "The remaining notes are on the crystal's structure and ground state.", "r²SCAN+U can choose the wrong magnetic order, or give one to a crystal that really has none."], "caution": "The crystal's structure or ground state is in some doubt; see the notes after the results.", "structure": {"cell": {"a": 5.611}, "sites": [["Y", "2a", 0, 0, 0], ["Cu", "6c", 0.25, 0, 0.5], ["O", "8e", 0.25, 0.25, 0.25]], "relaxed_in": "r²SCAN+U (U = 3 eV on Cu)", "starting_structure": "a calculated one from the Alexandria database"}, "values": {"filled_shells": {"Y 4d": {"electrons_per_atom": 1.2, "centre_eV": -5.26, "lower_mark_eV": -7.3, "upper_mark_eV": -3.0}, "Cu 3d": {"electrons_per_atom": 9.4, "centre_eV": -4.28, "lower_mark_eV": -6.4, "upper_mark_eV": -2.4}, "O 2p": {"electrons_per_atom": 5.1, "centre_eV": -4.76, "lower_mark_eV": -7.1, "upper_mark_eV": -2.2}}, "states_at_the_fermi_level_per_eV_per_atom": 0.22, "mean_states_per_eV_per_atom_in_ranges_from_the_fermi_level": {"−1.5 to 0 eV": 0.21, "−0.3 to 0 eV": 0.16, "0 to 0.3 eV": 0.2, "0 to 1.5 eV": 0.18}, "shares_at_the_fermi_level_percent": {"Cu 3d": 63, "O 2p": 27, "Y 4d": 1, "the rest": 9}, "states_at_the_fermi_level_per_eV_per_atom_of_its_element": {"Y 4d": 0.011, "Cu 3d": 0.37, "O 2p": 0.12}}, "ground_state": {"method": "r²SCAN+U", "program": "our DFT code", "energy_above_hull_meV_per_atom": 89, "magnetic_order": "ferromagnetic", "kind_of_order_is_decided_in_this_method": false}, "notes_on_the_results": {"notes": ["Within 1.5 eV of the Fermi level the density of states, per eV and atom and averaged over about 0.1 eV, is highest (0.37) at −0.45 eV. It stays above half of that from −0.78 to −0.33 eV. Within 1.5 eV of the Fermi level it is lowest (0.070) at the upper end of that range.", "The remaining notes are on the crystal's structure and ground state.", "The magnetic order is undecided, since the lowest states are too close to rank with confidence.", "The electrons with a U may settle in several states, and this is the lowest that a search found in this cell.", "The crystal comes out as a metal with its U, which suits insulators: a U favours moments, and an order of charges or orbitals that would open a gap can be missed."]}, "run_times": {"this_property": ["Our DFT code, r²SCAN+U single point with density of states (16 atoms, 7×7×7 k-mesh, 12×12×12 k-mesh for the density of states, spin-polarised): 24 s on 16 vCPUs (AMD EPYC)."]}}